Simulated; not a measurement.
{"formula": "Ta3SiS6", "space_group": "P6_3/mcm", "property": "optical response and colour of a metal", "method": {"name": "r²SCAN", "program": "dft", "known_error": "In our tests on 21 metals, its reflectance near 633 nm missed the measured one by 4 percentage points in the median, but by 19 to 28 in copper, TiN and AuAl₂, and in an earlier test by 38 in VN."}, "notes": ["The spectrum is that of independent particles, without local fields or spin–orbit coupling. The free electrons' damping isn't calculated, but taken as 0.1 eV. The transitions between bands are smeared by 0.1 eV, and their lifetimes, which would smooth peaks and dips, are left out.", "A reflectance is a flat surface's at normal incidence, and the colour is that of its mirror reflection in daylight. They and ε are means over polarisations. The film is free-standing and has that mean ε, and the sunlight is AM1.5G. The sphere is far smaller than the wavelength, and a value for a range is a mean over photon energy.", "The lowest plasmon is taken as the first energy at which ε₁ rises through zero with an ε₂ under 2, or under 5 if that zero is sharp. The strongest peak of energy loss can lie far higher. Over 8 eV ε₁ often grazes zero, so the plasmon can be many eV wide, and another zero could have counted. Its energy hasn't been tested against measurement."], "structure": {"cell": {"a": 5.747, "c": 13.08}, "sites": [["Ta", "2a", 0, 0, 0.25], ["Ta", "4c", "1/3", "2/3", 0.25], ["Si", "2b", 0, 0, 0], ["S", "12k", 0.3322, 0, 0.1297]], "relaxed_in": "r²SCAN", "starting_structure": "a guess, made by putting other elements into another crystal's structure, and relaxing or resizing it with learned potentials"}, "values": {"unscreened_plasma_energy_of_free_electrons_eV": 2.67, "least_unscreened_plasma_energy_over_polarisations_eV": 1.36, "polarisation_of_plasmon_and_onset": "across c", "lowest_plasmon_eV": 21.6, "interband_onset_eV": null, "reflectance_percent": {"450 nm": 43, "550 nm": 40, "633 nm": 38, "650 nm": 37}, "permittivity_at_633_nm": {"ε1": 16, "ε2": 4.7}, "interband_ε2": {"0.5 eV": 18, "0.75 eV": 5.7, "1 eV": 2.7, "1.25 eV": 0.35, "1.5 eV": 0.14, "2 eV": 5.4, "3 eV": 13, "5 eV": 15}, "colour_CIELAB": {"L*": 69, "a*": -1, "b*": -3, "C*": 3}, "sunlight_absorbed_by_an_opaque_piece_percent": 64, "daylight_through_a_10_nm_film_percent": 37, "width_of_hyperbolic_range_eV": 0.0, "absorption_of_a_small_sphere_in_water_um2_per_um3": {"400 to 700 nm": 7.0, "700 to 1350 nm": 3.1}, "mean_interband_ε2_from_800_to_2500_nm": 4.0}, "ground_state": {"method": "r²SCAN", "program": "dft", "energy_above_hull_meV_per_atom": 84, "magnetic_order": "none"}, "notes_on_the_results": {"notes": ["The free electrons' plasma energy is 2.67 eV (3.1 across c and 1.4 along c). The plasmon is given for light polarised across c, where the crystal conducts best. That polarisation's ε₁ first rises through zero at 1.05 eV, but with an ε₂ of 3.0 that is too damped to count as a plasmon. With such a loss a zero counts only if its width is under a fifth of its energy, and this one's width is 0.23 eV, which depends on the assumed damping. The lowest zero that is sharp, or has little loss, is the plasmon at 21.60 eV. By axis, the lowest plasmons are: none under 8 eV (a zero at 1.05 eV is too damped) across c and 0.87 eV (a zero at 0.20 eV is too damped) along c.", "Up to 8 eV, the mean ε₂ of the transitions between bands has local peaks of 17 at 0.4 eV, 14 at 2.8 eV and 16 at 5.1 eV. For light polarised across c, the ε₂ of the transitions between bands is already over 1 at 0.3 eV, the lowest energy that is looked at, so no onset is given. But it falls under 1 higher up. Counting only energies below 5 eV, it stays there longest from 1.12 eV, and that stretch ends at 1.73 eV. A clear window, in which it stays under 1 just above the plasmon, is looked for only where the plasmon lies under 5 eV.", "At 633 nm, depending on the polarisation, it reflects 39% across c and 36% along c, a contrast of 3 points.", "Between 0.5 and 5 eV, a small sphere of it in water absorbs with its most prominent peak at 0.81 eV, where its cross-section for each volume is 15 μm² per μm³ and ε is −2.7 + 3.3i. By 5 eV that cross-section has risen further, to 24. The sphere's plasmon needs ε₁ near −3.5 and a small ε₂.", "From 5.98 eV to 6.28 eV, ε₁ is negative for one polarisation and positive for another, and that is the widest of several such stretches. But to count as hyperbolic it has to be larger in size than ε₂ in both, and no such range is 0.05 eV wide. Within that stretch it comes nearest at 6.12 eV, where ε is −0.67 + 9.0i across c and 3.6 + 15i along c."]}, "run_times": {"this_property": ["r²SCAN single point with independent-particle optics (20 atoms, 256 k-points, 219 bands, k·p interpolation between the k-points): 2.4 min on 4 vCPUs (AMD EPYC)."]}}